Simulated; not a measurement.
{"formula": "Sc6Fe2Ge", "space_group": "Immm", "property": "electric field gradients and quadrupole couplings", "method": {"name": "r²SCAN", "program": "dft", "known_error": "In our tests on 74 crystals, none a known magnet or with a U, 83 quadrupole couplings lay typically 10% from the measured ones, but small ones can be far off, and in four salts with nearly degenerate d orbitals Fe's Mössbauer splittings were mostly 1.6 to 3 times too large."}, "notes": ["The gradients are for atoms at rest. Vzz is the tensor's principal value of largest size. A coupling is the size of eQVzz/h, for the isotope's tabulated quadrupole moment Q (Stone, IAEA, INDC(NDS)-0833, 2021). A site's number counts its element's sites in the structure's order.", "The gradients are those of the magnetic state, whose order, uneven filling of the orbitals or slight distortion can give a site a gradient or an asymmetry that the structure's symmetry forbids. Where it makes a site's atoms differ, the largest is given. An NQR line leaves out the hyperfine field of that order, which would split it.", "The remaining notes are on the crystal's structure and ground state.", "r²SCAN puts the magnetic metals Cr, Fe and Co too low in energy beside many of their compounds, so one that has been made can seem unstable, most of all where that element is among its competing phases.", "r²SCAN can give a metal moments that are too large, or that the real one lacks, and can choose the wrong order."], "caution": "Some of these results are doubtful; see the notes after them.", "structure": {"cell": {"a": 8.917, "b": 8.772, "c": 9.186}, "sites": [["Sc", "8l", 0, 0.2945, 0.2411], ["Sc", "8m", 0.2046, 0, 0.1817], ["Sc", "8n", 0.2735, 0.3174, 0], ["Fe", "4g", 0, 0.1283, 0], ["Fe", "4i", 0, 0, 0.3834], ["Ge", "2b", 0, 0.5, 0.5], ["Ge", "2d", 0.5, 0, 0.5]], "relaxed_in": "r²SCAN", "starting_structure": "a calculated one from the Alexandria database"}, "values": {"sites": {"Sc1": {"Vzz_1e21_V_per_m2": 1.96, "asymmetry": 1.0, "isotope": "45Sc", "quadrupole_coupling_size_MHz": 10.4, "highest_NQR_line_MHz": 2.0}, "Sc2": {"Vzz_1e21_V_per_m2": -1.2, "asymmetry": 0.27, "Vzz_axis": "at 62° to its shortest bond (to Fe)", "isotope": "45Sc", "quadrupole_coupling_size_MHz": 6.37, "highest_NQR_line_MHz": 1.35}, "Sc3": {"Vzz_1e21_V_per_m2": -4.46, "asymmetry": 0.6, "Vzz_axis": "towards a neighbouring Fe", "isotope": "45Sc", "quadrupole_coupling_size_MHz": 23.7, "highest_NQR_line_MHz": 4.9}, "Fe1": {"Vzz_1e21_V_per_m2": 3.89, "asymmetry": 0.78}, "Fe2": {"Vzz_1e21_V_per_m2": -2.99, "asymmetry": 0.89}, "Ge1": {"Vzz_1e21_V_per_m2": -4.94, "asymmetry": 0.28, "isotope": "73Ge", "quadrupole_coupling_size_MHz": 23.4, "highest_NQR_line_MHz": 3.88}, "Ge2": {"Vzz_1e21_V_per_m2": -2.28, "asymmetry": 0.28, "isotope": "73Ge", "quadrupole_coupling_size_MHz": 10.8, "highest_NQR_line_MHz": 1.79}}}, "ground_state": {"method": "r²SCAN", "program": "dft", "energy_above_hull_meV_per_atom": 98, "magnetic_order": "ferromagnetic", "kind_of_order_is_decided_in_this_method": false}, "notes_on_the_results": {"notes": ["At Fe1, Fe2, Ge1 and Ge2, a coarser mesh of k-points may change the gradient by up to a quarter, or by 0.04 × 10²¹ V/m² where it is small.", "Where the asymmetry is near 1, Vzz's sign and axis say little.", "The remaining notes are on the crystal's structure and ground state.", "The magnetic order is undecided, since the lowest states are too close to rank with confidence."]}, "run_times": {"this_property": ["r²SCAN single point with electric field gradients, 2 runs (18 atoms, spin-polarised): 1.8 min (256 k-points) and 2.2 min (500 k-points) on 16 vCPUs (AMD EPYC)."]}}